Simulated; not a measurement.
{"formula": "CaGdCuTeSe2", "space_group": "Cmcm", "property": "band gap", "method": {"name": "HSE06, without phonons or spin–orbit coupling, but for the values that name the coupling", "program": "dft", "known_error": "In our tests on 80 compounds of Cu or Ag, HSE06 missed the measured gap by 0.35 eV on average, and was usually too narrow."}, "notes": ["That is with the moments along c, and is only an estimate, since a magnet's band edges may be other states in the two methods.", "Coordinates of k are in the reciprocal axes of the conventional cell.", "The remaining notes are on the crystal's structure and ground state.", "r²SCAN+rVV10 can choose the wrong magnetic order, or give one to a crystal that really has none."], "caution": "The crystal's structure or ground state is in some doubt; see the notes after the results.", "structure": {"cell": {"a": 4.055, "b": 13.561, "c": 11.159}, "sites": [["Ca", "4c", 0, 0.2192, 0.25], ["Gd", "4a", 0, 0, 0], ["Cu", "4c", 0, 0.5238, 0.25], ["Te", "4c", 0, 0.9014, 0.25], ["Se", "8f", 0, 0.3642, 0.5788]], "relaxed_in": "r²SCAN+rVV10", "starting_structure": "a calculated one from the Open Quantum Materials Database"}, "values": {"band_gap_eV": 1.43, "gap_type": "direct", "valence_top_at": "zone-boundary point k = (0, 1, 0)", "conduction_bottom_at": "zone-boundary point k = (0, 1, 0)", "least_direct_gap_eV": 1.43, "band_gap_with_spin_orbit_eV": 1.36}, "ground_state": {"method": "r²SCAN+rVV10", "program": "dft", "energy_above_hull_meV_per_atom": 47, "band_gap_eV": 0.99, "band_gap_with_spin_orbit_eV": 0.92, "magnetic_order": "antiferromagnetic", "kind_of_order_is_decided_in_this_method": false}, "notes_on_the_results": {"notes": ["The gap with spin–orbit coupling is HSE06's, less the 0.07 eV that the coupling takes from the gap in r²SCAN+rVV10 on this structure.", "The remaining notes are on the crystal's structure and ground state.", "The magnetic order is undecided, since the lowest states are too close to rank with confidence.", "The gap depends on the order: in r²SCAN+rVV10 and on the same k-points, another state, with a net moment of 7.0 μB per formula unit, has a gap that is 0.17 eV narrower."]}, "run_times": {"this_property": ["HSE06 single point with band energies (12 atoms, 24 k-points, bands at 2 k-points, spin-polarised): 1.7 min on 16 vCPUs (Intel Xeon).", "PBEsol+U single point (12 atoms, 12 k-points, spin-polarised): 13 s on 4 vCPUs (Intel Xeon).", "HSE06 single point (12 atoms, 24 k-points, spin-polarised): 52 s on 16 vCPUs (Intel Xeon).", "Together these used 42 vCPU-minutes."]}}